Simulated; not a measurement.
{"subject": "Diffusion of Ir along the Σ7 (21-30)[0001] symmetric tilt boundary of Ru (hcp)", "series": ["Solutes and the host's own atoms diffusing along the Σ7 (21-30)[0001] symmetric tilt boundary of Ru (hcp), in which the moving element changes", "Diffusion of Ir along grain boundaries of Ru (hcp), in which the boundary changes", "Diffusion of Ir along the Σ7 (21-30)[0001] symmetric tilt boundary of metals, in which the host changes"], "method": "Plane-wave PAW r²SCAN, at a cutoff of 570 eV, with no spin–orbit coupling, zero-point energy, tunnelling or entropy. The periodic cell has 108 sites and one defect, 8.3 Å from its images. Its size is fixed, as are the atoms at its second boundary, 12.2 Å away. The perfect crystal's cell has 96 sites, and meshes that are about as dense. A learned potential proposed the defect's forms and the hops between them, some of several atoms at once, within about 4.5 Å of the boundary. An optimiser of ours then relaxed on r²SCAN's forces the forms that might be lowest, and the forms and saddles of the lowest routes, aiming at 0.03 eV/Å, on 6 k-points and with a Gaussian smearing of 0.25 eV. Those runs had no spin. It passed by those of the host's hops that the potential, corrected by the case's DFT results, put about 0.3 eV or more under their route's top. Hops in which atoms pass from site to site in a ring round the cell were left out. Each relaxed hop was traced from end to end, in steps that move no atom by more than about 1 Å, so a short one may have no points but its ends and its top. No frequencies were calculated. Each energy is a single point on 39 k-points, with a search for lower electronic states, extrapolated from a smearing of 0.15 eV. There the program solves a few k-points and interpolates to the rest, and the search's trials take a coarser mesh. The other methods are such single points on r²SCAN's deciding structures, on 39 k-points, scaled to their own volume of Ru: PBEsol (360 eV, lengths × 0.9954) and RPBE (360 eV, lengths × 1.0116). Lengths, charges and moments are r²SCAN's. A route is a chain of hops that carries Ir on without end, at least partly along the named direction, and its migration barrier is its highest point over that defect's lowest form. A guest and its vacancy or extra atom travel together, within about half the cell's width, so routes on which they part are left out. Each activation energy counts from the lowest state in its own cell, so where the boundary binds the mover it can have a higher one than the crystal and still carry more. An activation energy adds the cost of forming that defect from the lowest state of Ir in the same cell, with the host's atoms taken from or given to the perfect crystal.", "known_errors": "In random cases without a gap, a second search, twice as hard and on another potential, changed the easiest direction's value by 0.03 eV on average (2% of the mean value), and by over 0.1 eV in 4 of 32, and the other direction's by 0.02 eV on average (1% of the mean value), and by over 0.1 eV in 3 of 32. In tests, mostly of metals' grain boundaries, a new search in a cell of about twice the area changed the easiest direction's value by 0.15 eV on average (8% of the mean value), and by over 0.1 eV in 7 of 12, and the other direction's by 0.13 eV on average (6% of the mean value), and by over 0.1 eV in 3 of 11. One ordered boundary or interface at 0 K isn't a real one, which is more disordered and has many routes.", "lab_check": "This sort missed its lab check, of activation energies in metals. Differences between guests in one metal were off by 0.41 eV, or 148% of their measured size. Differences between metals' self-diffusion were off by 0.50 eV, or 54% of their measured size. Most guests' measurements are of the triple product, which includes segregation, and were compared with the route's top over the guest in the perfect crystal. The median of three of our higher-energy boundaries stood for a polycrystal. Each was taken in its easiest direction, though a real polycrystal needs the harder ones too.", "clean_boundary": {"method": "r²SCAN", "crystal": "hcp", "sigma": 7, "disorientation_deg": 21.79, "energy_J_m2": 1.841, "excess_volume_A": 0.29, "work_of_separation_J_m2": 5.22, "roomiest_hole_radius_A": 2.02, "roomiest_hole_radius_in_the_bulk_A": 1.89, "repeat_in_coincidence_cells": 1, "found_by": "A search of 1,330 trials on interatomic potentials, ranked by the learned PET-MAD, varied the grains' slide, the boundary's number of atoms and its repeat, at the crystal's composition. r²SCAN relaxed the lowest candidates, and this is the lowest of those that ended soundly, or the simplest that ties with it."}, "doubts": ["Some of these results are doubtful; see the notes after them."], "in_the_perfect_crystal": [{"defect": "Ir on a site", "searched": {"PET-MAD": {"starts": 5, "forms": 1}, "r²SCAN": {"forms": 1}}, "forms": [{"form": "A", "Ir": {"neighbours_A": {"Ru": [2.65, 2.65, 2.65, 2.65, 2.65, 2.65, 2.71, 2.71, 2.71, 2.71, 2.71, 2.71]}, "next_atom_beyond_those_A": 3.78, "Voronoi_volume_A3": 13.6, "from_the_nearest_Ru_site_A": 0.0, "Bader_charge_e": -0.43}, "over_the_lowest_form_eV": {"r²SCAN": 0.0}}], "lowest_form_over_the_lowest_state_of_Ir_here_eV": {"r²SCAN": 0.0, "PBEsol": 0.0, "RPBE": 0.0}}, {"defect": "Ir in place of Ru, with one Ru vacancy", "searched": {"PET-MAD": {"starts": 40, "forms": 11, "paths": 33}, "r²SCAN": {"forms": 10, "paths": 3, "further_tops_looked_at": 1}}, "forms": [{"form": "A", "Ir": {"neighbours_A": {"Ru": [2.64, 2.64, 2.64, 2.65, 2.66, 2.66, 2.69, 2.7, 2.71, 2.72, 2.73]}, "next_atom_beyond_those_A": 3.75, "Voronoi_volume_A3": 14.6, "from_the_nearest_Ru_site_A": 0.01, "Bader_charge_e": -0.43}, "emptiest_Ru_site_before_it_was_emptied": {"neighbours_A": {"Ru": [2.64, 2.64, 2.64, 2.64, 2.64, 2.64, 2.7, 2.7, 2.7, 2.7, 2.7, 2.7]}, "next_atom_beyond_those_A": 3.78, "Voronoi_volume_A3": 13.5}, "nearest_atom_to_that_site_now_A": 2.61, "Ir_to_that_A": 2.69, "over_the_lowest_form_eV": {"r²SCAN": 0.0}}, {"form": "B", "Ir": {"neighbours_A": {"Ru": [2.64, 2.64, 2.64, 2.65, 2.65, 2.67, 2.67, 2.7, 2.7, 2.74, 2.74]}, "next_atom_beyond_those_A": 3.76, "Voronoi_volume_A3": 14.7, "from_the_nearest_Ru_site_A": 0.03, "Bader_charge_e": -0.42}, "emptiest_Ru_site_before_it_was_emptied": {"neighbours_A": {"Ru": [2.64, 2.64, 2.64, 2.64, 2.64, 2.64, 2.7, 2.7, 2.7, 2.7, 2.7, 2.7]}, "next_atom_beyond_those_A": 3.78, "Voronoi_volume_A3": 13.5}, "nearest_atom_to_that_site_now_A": 2.61, "Ir_to_that_A": 2.61, "over_the_lowest_form_eV": {"r²SCAN": 0.02}}, {"form": "C", "Ir": {"neighbours_A": {"Ru": [2.64, 2.64, 2.65, 2.66, 2.66, 2.66, 2.7, 2.7, 2.71, 2.71, 2.71, 2.72]}, "next_atom_beyond_those_A": 3.78, "Voronoi_volume_A3": 13.6, "from_the_nearest_Ru_site_A": 0.02, "Bader_charge_e": -0.45}, "emptiest_Ru_site_before_it_was_emptied": {"neighbours_A": {"Ru": [2.64, 2.64, 2.64, 2.64, 2.64, 2.64, 2.7, 2.7, 2.7, 2.7, 2.7, 2.7]}, "next_atom_beyond_those_A": 3.78, "Voronoi_volume_A3": 13.5}, "nearest_atom_to_that_site_now_A": 2.61, "Ir_to_that_A": 3.77, "over_the_lowest_form_eV": {"r²SCAN": 0.08}}], "lowest_form_over_the_lowest_state_of_Ir_here_eV": {"r²SCAN": 2.78, "PBEsol": 3.01, "RPBE": 2.62}, "main_hops": [{"hop": 1, "between_forms": ["A", "A"], "atoms_that_move_A": [["Ru", 2.68]], "Ru_at_the_top": {"neighbours_A": {"Ru": [2.43, 2.43, 2.51, 2.83, 2.83, 2.83, 2.83], "Ir": [2.44]}, "next_atom_beyond_those_A": 3.51, "Voronoi_volume_A3": 16.8, "Bader_charge_e": 0.13}, "top_over_its_two_ends_eV": {"r²SCAN": [2.52, 2.52]}, "top_over_the_lowest_form_eV": {"r²SCAN": 2.52}}, {"hop": 2, "between_forms": ["A", "A"], "atoms_that_move_A": [["Ir", 2.68]], "Ir_at_the_top": {"neighbours_A": {"Ru": [2.42, 2.46, 2.46, 2.56, 2.79, 2.79, 2.79, 2.79]}, "next_atom_beyond_those_A": 3.48, "Voronoi_volume_A3": 16.8, "Bader_charge_e": -0.31}, "top_over_its_two_ends_eV": {"r²SCAN": [2.61, 2.61]}, "top_over_the_lowest_form_eV": {"r²SCAN": 2.61}}], "lowest_route_in_any_direction": {"hops_in_a_repeat": 4, "repeat_A": 2.7, "highest_hop": 2, "migration_barrier_eV": {"r²SCAN": 2.61, "PBEsol": 2.69, "RPBE": 2.4}}}, {"defect": "Ir as an interstitial, or on a site beside an interstitial Ru atom", "not_calculated": "The learned potential put this defect's forms, and any routes that it found, over 1 eV above another's."}], "at_the_boundary": [{"defect": "Ir on a site", "searched": {"PET-MAD": {"starts": 35, "forms": 19}, "r²SCAN": {"forms": 17}}, "forms": [{"form": "A", "Ir": {"height_A": 0.59, "neighbours_A": {"Ru": [2.65, 2.65, 2.65, 2.65, 2.66, 2.67, 2.67, 2.71, 2.71, 2.77, 2.88, 2.91]}, "next_atom_beyond_those_A": 3.69, "Voronoi_volume_A3": 14.2, "from_the_nearest_Ru_site_A": 0.01, "Bader_charge_e": -0.45}, "over_the_lowest_form_eV": {"r²SCAN": 0.0}}, {"form": "B", "Ir": {"height_A": 0.81, "neighbours_A": {"Ru": [2.61, 2.61, 2.65, 2.65, 2.66, 2.72, 2.72, 2.73, 2.83, 2.89, 2.91, 2.92]}, "next_atom_beyond_those_A": 3.83, "Voronoi_volume_A3": 14.5, "from_the_nearest_Ru_site_A": 0.0, "Bader_charge_e": -0.46}, "over_the_lowest_form_eV": {"r²SCAN": 0.01}}], "lowest_form_over_the_lowest_state_of_Ir_here_eV": {"r²SCAN": 0.0, "PBEsol": 0.0, "RPBE": 0.0}}, {"defect": "Ir in place of Ru, with one Ru vacancy", "searched": {"PET-MAD": {"starts": 292, "forms": 284, "paths": 617}, "r²SCAN": {"forms": 43, "paths": 23, "further_tops_looked_at": 15}}, "forms": [{"form": "A", "Ir": {"height_A": 2.97, "neighbours_A": {"Ru": [2.6, 2.6, 2.63, 2.64, 2.69, 2.69, 2.69, 2.71, 2.73, 2.74, 2.88]}, "next_atom_beyond_those_A": 3.75, "Voronoi_volume_A3": 14.8, "from_the_nearest_Ru_site_A": 0.17, "Bader_charge_e": -0.46}, "emptiest_Ru_site_before_it_was_emptied": {"height_A": 0.61, "neighbours_A": {"Ru": [2.38, 2.41, 2.55, 2.62, 2.62, 2.65, 2.65, 2.69, 2.91, 3.07, 3.07]}, "next_atom_beyond_those_A": 3.51, "Voronoi_volume_A3": 14.0}, "nearest_atom_to_that_site_now_A": 2.11, "Ir_to_that_A": 2.38, "over_the_lowest_form_eV": {"r²SCAN": 0.0}}, {"form": "B", "Ir": {"height_A": 0.58, "neighbours_A": {"Ru": [2.65, 2.65, 2.65, 2.66, 2.66, 2.66, 2.66, 2.67, 2.69, 2.72, 2.79]}, "next_atom_beyond_those_A": 3.69, "Voronoi_volume_A3": 14.4, "from_the_nearest_Ru_site_A": 0.07, "Bader_charge_e": -0.45}, "emptiest_Ru_site_before_it_was_emptied": {"height_A": 0.61, "neighbours_A": {"Ru": [2.38, 2.41, 2.55, 2.62, 2.62, 2.65, 2.65, 2.69, 2.91, 3.07, 3.07]}, "next_atom_beyond_those_A": 3.51, "Voronoi_volume_A3": 14.0}, "nearest_atom_to_that_site_now_A": 2.11, "Ir_to_that_A": 2.84, "over_the_lowest_form_eV": {"r²SCAN": 0.02}}, {"form": "C", "Ir": {"height_A": 2.05, "neighbours_A": {"Ru": [2.65, 2.65, 2.65, 2.66, 2.66, 2.67, 2.71, 2.73, 2.73, 2.74, 2.75]}, "next_atom_beyond_those_A": 3.57, "Voronoi_volume_A3": 14.8, "from_the_nearest_Ru_site_A": 0.06, "Bader_charge_e": -0.43}, "emptiest_Ru_site_before_it_was_emptied": {"height_A": 0.61, "neighbours_A": {"Ru": [2.38, 2.41, 2.55, 2.62, 2.62, 2.65, 2.65, 2.69, 2.91, 3.07, 3.07]}, "next_atom_beyond_those_A": 3.51, "Voronoi_volume_A3": 14.0}, "nearest_atom_to_that_site_now_A": 2.11, "Ir_to_that_A": 2.71, "over_the_lowest_form_eV": {"r²SCAN": 0.03}}, {"form": "D", "Ir": {"height_A": 1.94, "neighbours_A": {"Ru": [2.47, 2.59, 2.6, 2.61, 2.63, 2.66, 2.66, 2.66, 2.67, 2.86]}, "next_atom_beyond_those_A": 3.68, "Voronoi_volume_A3": 14.7, "from_the_nearest_Ru_site_A": 0.08, "Bader_charge_e": -0.41}, "emptiest_Ru_site_before_it_was_emptied": {"height_A": 0.61, "neighbours_A": {"Ru": [2.38, 2.41, 2.55, 2.62, 2.62, 2.65, 2.65, 2.69, 2.91, 3.07, 3.07]}, "next_atom_beyond_those_A": 3.51, "Voronoi_volume_A3": 14.0}, "nearest_atom_to_that_site_now_A": 2.12, "Ir_to_that_A": 2.62, "over_the_lowest_form_eV": {"r²SCAN": 0.07}}, {"form": "E", "Ir": {"height_A": 2.04, "neighbours_A": {"Ru": [2.65, 2.65, 2.66, 2.67, 2.68, 2.68, 2.69, 2.69, 2.73, 2.78, 2.84, 2.86]}, "next_atom_beyond_those_A": 3.56, "Voronoi_volume_A3": 14.1, "from_the_nearest_Ru_site_A": 0.09, "Bader_charge_e": -0.41}, "emptiest_Ru_site_before_it_was_emptied": {"height_A": 0.61, "neighbours_A": {"Ru": [2.38, 2.41, 2.55, 2.62, 2.62, 2.65, 2.65, 2.69, 2.91, 3.07, 3.07]}, "next_atom_beyond_those_A": 3.51, "Voronoi_volume_A3": 14.0}, "nearest_atom_to_that_site_now_A": 2.11, "Ir_to_that_A": 5.04, "over_the_lowest_form_eV": {"r²SCAN": 0.15}}, {"form": "F", "Ir": {"height_A": 0.57, "neighbours_A": {"Ru": [2.4, 2.55, 2.58, 2.58, 2.6, 2.61, 2.67, 2.67, 2.77, 2.78, 2.82]}, "next_atom_beyond_those_A": 3.53, "Voronoi_volume_A3": 13.4, "from_the_nearest_Ru_site_A": 0.04, "Bader_charge_e": -0.41}, "emptiest_Ru_site_before_it_was_emptied": {"height_A": 1.77, "neighbours_A": {"Ru": [2.38, 2.56, 2.58, 2.58, 2.59, 2.6, 2.66, 2.66, 2.75, 2.75, 2.88]}, "next_atom_beyond_those_A": 3.57, "Voronoi_volume_A3": 13.3}, "nearest_atom_to_that_site_now_A": 2.09, "Ir_to_that_A": 4.86, "over_the_lowest_form_eV": {"r²SCAN": 0.29}}, {"form": "G", "Ir": {"height_A": 0.66, "neighbours_A": {"Ru": [2.41, 2.46, 2.5, 2.6, 2.61, 2.62, 2.63, 2.87, 3.09, 3.13]}, "next_atom_beyond_those_A": 3.45, "Voronoi_volume_A3": 15.0, "from_the_nearest_Ru_site_A": 0.06, "Bader_charge_e": -0.43}, "emptiest_Ru_site_before_it_was_emptied": {"height_A": 1.97, "neighbours_A": {"Ru": [2.56, 2.6, 2.62, 2.62, 2.63, 2.63, 2.63, 2.65, 2.65, 2.65, 2.9]}, "next_atom_beyond_those_A": 3.69, "Voronoi_volume_A3": 13.7}, "nearest_atom_to_that_site_now_A": 2.41, "Ir_to_that_A": 2.58, "over_the_lowest_form_eV": {"r²SCAN": 1.03}}, {"form": "H", "Ir": {"height_A": 0.56, "neighbours_A": {"Ru": [2.43, 2.46, 2.57, 2.61, 2.64, 2.65, 2.66, 2.69, 2.88, 3.01, 3.06]}, "next_atom_beyond_those_A": 3.52, "Voronoi_volume_A3": 14.2, "from_the_nearest_Ru_site_A": 0.05, "Bader_charge_e": -0.44}, "emptiest_Ru_site_before_it_was_emptied": {"height_A": 3.13, "neighbours_A": {"Ru": [2.58, 2.58, 2.61, 2.63, 2.63, 2.63, 2.64, 2.64, 2.64, 2.66, 2.79, 3.0]}, "next_atom_beyond_those_A": 3.71, "Voronoi_volume_A3": 13.3}, "nearest_atom_to_that_site_now_A": 2.48, "Ir_to_that_A": 4.29, "over_the_lowest_form_eV": {"r²SCAN": 1.14}}, {"form": "I", "Ir": {"height_A": 1.12, "neighbours_A": {"Ru": [2.48, 2.59, 2.59, 2.65, 2.72, 2.72, 2.75, 2.9, 3.12, 3.12]}, "next_atom_beyond_those_A": 3.47, "Voronoi_volume_A3": 16.3, "from_the_nearest_Ru_site_A": 0.09, "Bader_charge_e": -0.44}, "emptiest_Ru_site_before_it_was_emptied": {"height_A": 2.08, "neighbours_A": {"Ru": [2.64, 2.64, 2.65, 2.65, 2.67, 2.69, 2.71, 2.71, 2.71, 2.74, 2.77, 2.79]}, "next_atom_beyond_those_A": 3.6, "Voronoi_volume_A3": 13.9}, "nearest_atom_to_that_site_now_A": 2.6, "Ir_to_that_A": 2.66, "over_the_lowest_form_eV": {"r²SCAN": 1.27}}, {"form": "J", "Ir": {"height_A": 0.54, "neighbours_A": {"Ru": [2.44, 2.46, 2.6, 2.64, 2.64, 2.65, 2.65, 2.7, 2.91, 2.99, 2.99]}, "next_atom_beyond_those_A": 3.55, "Voronoi_volume_A3": 14.2, "from_the_nearest_Ru_site_A": 0.07, "Bader_charge_e": -0.44}, "emptiest_Ru_site_before_it_was_emptied": {"height_A": 3.3, "neighbours_A": {"Ru": [2.59, 2.64, 2.64, 2.64, 2.64, 2.67, 2.67, 2.69, 2.69, 2.74, 2.76, 2.76]}, "next_atom_beyond_those_A": 3.63, "Voronoi_volume_A3": 13.6}, "nearest_atom_to_that_site_now_A": 2.42, "Ir_to_that_A": 4.39, "over_the_lowest_form_eV": {"r²SCAN": 1.52}}], "main_hops": [{"hop": 1, "between_forms": ["one that isn't listed", "one that isn't listed"], "atoms_that_move_A": [["Ru", 2.57], ["Ru", 2.57]], "Ru_at_the_top": {"height_A": 2.46, "neighbours_A": {"Ru": [2.37, 2.42, 2.57, 2.62, 2.64, 2.66, 2.79]}, "next_atom_beyond_those_A": 3.04, "Voronoi_volume_A3": 16.0, "Bader_charge_e": 0.03}, "top_over_the_lowest_form_eV": {"r²SCAN": 1.33}}, {"hop": 2, "between_forms": ["G", "D"], "atoms_that_move_A": [["Ir", 2.59]], "Ir_at_the_top": {"height_A": 1.3, "neighbours_A": {"Ru": [2.39, 2.46, 2.55, 2.66, 2.67, 2.72, 2.81]}, "next_atom_beyond_those_A": 3.1, "Voronoi_volume_A3": 16.2, "Bader_charge_e": -0.36}, "top_over_its_two_ends_eV": {"r²SCAN": [0.34, 1.31]}, "top_over_the_lowest_form_eV": {"r²SCAN": 1.38}}, {"hop": 3, "between_forms": ["H", "one that isn't listed"], "atoms_that_move_A": [["Ru", 2.48]], "Ru_at_the_top": {"height_A": 2.06, "neighbours_A": {"Ru": [2.39, 2.4, 2.53, 2.59], "Ir": [2.56]}, "next_atom_beyond_those_A": 2.85, "Voronoi_volume_A3": 15.7, "Bader_charge_e": 0.04}, "top_over_the_lowest_form_eV": {"r²SCAN": 1.38}}, {"hop": 4, "between_forms": ["F", "H"], "atoms_that_move_A": [["Ru", 2.52]], "Ru_at_the_top": {"height_A": 1.99, "neighbours_A": {"Ru": [2.41, 2.41, 2.5, 2.52, 2.59]}, "next_atom_beyond_those_A": 2.88, "Voronoi_volume_A3": 15.3, "Bader_charge_e": -0.0}, "top_over_its_two_ends_eV": {"r²SCAN": [1.09, 0.24]}, "top_over_the_lowest_form_eV": {"r²SCAN": 1.38}}, {"hop": 5, "between_forms": ["E", "I"], "atoms_that_move_A": [["Ir", 2.58], ["Ru", 2.25]], "Ir_at_the_top": {"height_A": 1.71, "neighbours_A": {"Ru": [2.46, 2.48, 2.49, 2.6, 2.66, 2.79, 2.8, 2.88, 2.88]}, "next_atom_beyond_those_A": 3.4, "Voronoi_volume_A3": 15.7, "Bader_charge_e": -0.41}, "top_over_its_two_ends_eV": {"r²SCAN": [1.99, 0.88]}, "top_over_the_lowest_form_eV": {"r²SCAN": 2.15}}, {"hop": 6, "between_forms": ["F", "J"], "atoms_that_move_A": [["Ru", 2.54], ["Ru", 2.32]], "Ru_at_the_top": {"height_A": 2.79, "neighbours_A": {"Ru": [2.42, 2.42, 2.43, 2.51, 2.55, 2.77, 2.77, 3.01, 3.01]}, "next_atom_beyond_those_A": 3.46, "Voronoi_volume_A3": 15.5, "Bader_charge_e": 0.02}, "top_over_its_two_ends_eV": {"r²SCAN": [1.99, 0.76]}, "top_over_the_lowest_form_eV": {"r²SCAN": 2.28}}], "lowest_route_along_[0001]": {"hops_in_a_repeat": 13, "repeat_A": {"[0001]": 4.26, "[4-510]": 0.0}, "highest_hop": 4, "migration_barrier_eV": {"r²SCAN": 1.38, "PBEsol": 1.45, "RPBE": 1.29}}, "lowest_route_along_[4-510]": {"hops_in_a_repeat": 23, "repeat_A": {"[0001]": 0.0, "[4-510]": 7.15}, "highest_hop": 6, "migration_barrier_eV": {"r²SCAN": 2.28, "PBEsol": 2.46, "RPBE": 2.14}}}, {"defect": "Ir as an interstitial, or on a site beside an interstitial Ru atom", "searched": {"PET-MAD": {"starts": 207, "forms": 128, "paths": 1225}, "r²SCAN": {"forms": 58, "paths": 14, "further_tops_looked_at": 8}}, "forms": [{"form": "A", "Ir": {"height_A": 0.59, "neighbours_A": {"Ru": [2.66, 2.67, 2.68, 2.68, 2.69, 2.7, 2.72, 2.76, 2.79, 2.82, 2.88, 2.9]}, "next_atom_beyond_those_A": 3.7, "Voronoi_volume_A3": 14.9, "from_the_nearest_Ru_site_A": 0.06, "Bader_charge_e": -0.45}, "Ru_atom_farthest_off_a_site": {"height_A": 0.47, "neighbours_A": {"Ru": [2.13, 2.48, 2.55, 2.56, 2.58, 2.58, 2.62, 2.62, 2.68]}, "next_atom_beyond_those_A": 3.45, "Voronoi_volume_A3": 13.2, "from_the_nearest_Ru_site_A": 1.47}, "Ir_to_that_A": 3.88, "host_atoms_well_off_their_sites": 1, "over_the_lowest_form_eV": {"r²SCAN": 0.0}}, {"form": "B", "Ir": {"height_A": 0.56, "neighbours_A": {"Ru": [2.62, 2.62, 2.63, 2.63, 2.64, 2.64, 2.64, 2.65, 2.66, 2.66, 2.66]}, "next_atom_beyond_those_A": 3.65, "Voronoi_volume_A3": 13.5, "from_the_nearest_Ru_site_A": 0.05, "Bader_charge_e": -0.47}, "Ru_atom_farthest_off_a_site": {"height_A": 0.47, "neighbours_A": {"Ru": [2.13, 2.48, 2.55, 2.55, 2.58, 2.58, 2.62, 2.62, 2.68]}, "next_atom_beyond_those_A": 3.45, "Voronoi_volume_A3": 13.2, "from_the_nearest_Ru_site_A": 1.47}, "Ir_to_that_A": 4.8, "host_atoms_well_off_their_sites": 1, "over_the_lowest_form_eV": {"r²SCAN": 0.03}}, {"form": "C", "Ir": {"height_A": 0.61, "neighbours_A": {"Ru": [2.62, 2.63, 2.63, 2.63, 2.63, 2.63, 2.64, 2.64, 2.66, 2.66, 2.66]}, "next_atom_beyond_those_A": 3.63, "Voronoi_volume_A3": 13.5, "from_the_nearest_Ru_site_A": 0.08, "Bader_charge_e": -0.47}, "Ru_atom_farthest_off_a_site": {"height_A": 0.49, "neighbours_A": {"Ru": [2.13, 2.47, 2.56, 2.56, 2.56, 2.58, 2.64, 2.64, 2.71]}, "next_atom_beyond_those_A": 3.48, "Voronoi_volume_A3": 13.3, "from_the_nearest_Ru_site_A": 1.49}, "Ir_to_that_A": 4.78, "host_atoms_well_off_their_sites": 2, "over_the_lowest_form_eV": {"r²SCAN": 0.04}}, {"form": "D", "Ir": {"height_A": 2.46, "neighbours_A": {"Ru": [2.56, 2.58, 2.6, 2.63, 2.68, 2.69, 2.7, 2.74, 2.77, 2.78]}, "next_atom_beyond_those_A": 3.28, "Voronoi_volume_A3": 15.1, "from_the_nearest_Ru_site_A": 0.15, "Bader_charge_e": -0.43}, "Ru_atom_farthest_off_a_site": {"height_A": 0.5, "neighbours_A": {"Ru": [2.13, 2.47, 2.55, 2.56, 2.56, 2.59, 2.64, 2.65, 2.71]}, "next_atom_beyond_those_A": 3.48, "Voronoi_volume_A3": 13.3, "from_the_nearest_Ru_site_A": 1.5}, "Ir_to_that_A": 3.84, "host_atoms_well_off_their_sites": 2, "over_the_lowest_form_eV": {"r²SCAN": 0.06}}, {"form": "E", "Ir": {"height_A": 0.59, "neighbours_A": {"Ru": [2.29, 2.4, 2.41, 2.54, 2.56]}, "next_atom_beyond_those_A": 2.84, "Voronoi_volume_A3": 14.6, "from_the_nearest_Ru_site_A": 1.23, "Bader_charge_e": -0.38}, "Ru_atom_farthest_off_a_site": {"height_A": 0.59, "neighbours_A": {"Ir": [2.29], "Ru": [2.36, 2.38, 2.5, 2.52]}, "next_atom_beyond_those_A": 2.85, "Voronoi_volume_A3": 14.4, "from_the_nearest_Ru_site_A": 1.27}, "Ir_to_that_A": 2.29, "host_atoms_well_off_their_sites": 1, "over_the_lowest_form_eV": {"r²SCAN": 0.39}}, {"form": "F", "Ir": {"height_A": 1.68, "neighbours_A": {"Ru": [2.2, 2.48, 2.56, 2.56, 2.57, 2.59, 2.65, 2.65, 2.73]}, "next_atom_beyond_those_A": 3.52, "Voronoi_volume_A3": 13.6, "from_the_nearest_Ru_site_A": 0.7, "Bader_charge_e": -0.36}, "Ru_atom_farthest_off_a_site": {"height_A": 0.52, "neighbours_A": {"Ir": [2.2], "Ru": [2.45, 2.55, 2.55, 2.56, 2.58, 2.62, 2.63, 2.68]}, "next_atom_beyond_those_A": 3.49, "Voronoi_volume_A3": 13.3, "from_the_nearest_Ru_site_A": 1.52}, "Ir_to_that_A": 2.2, "host_atoms_well_off_their_sites": 1, "over_the_lowest_form_eV": {"r²SCAN": 0.4}}], "main_hops": [{"hop": 1, "between_forms": ["D", "F"], "atoms_that_move_A": [["Ru", 2.48], ["Ir", 2.44], ["Ru", 1.53]], "Ir_at_the_top": {"height_A": 1.79, "neighbours_A": {"Ru": [2.3, 2.44, 2.47, 2.47, 2.54, 2.62, 2.87, 2.9]}, "next_atom_beyond_those_A": 3.09, "Voronoi_volume_A3": 14.2, "Bader_charge_e": -0.37}, "top_over_its_two_ends_eV": {"r²SCAN": [1.0, 0.67]}, "top_over_the_lowest_form_eV": {"r²SCAN": 1.06}}, {"hop": 2, "between_forms": ["one that isn't listed", "one that isn't listed"], "atoms_that_move_A": [["Ir", 2.84], ["Ru", 2.83], ["Ru", 2.65], ["Ru", 1.6]], "Ir_at_the_top": {"height_A": 0.12, "neighbours_A": {"Ru": [2.34, 2.42, 2.47, 2.51, 2.56, 2.6, 2.67, 2.89, 2.92]}, "next_atom_beyond_those_A": 3.04, "Voronoi_volume_A3": 13.7, "Bader_charge_e": -0.39}, "top_over_the_lowest_form_eV": {"r²SCAN": 3.14}}, {"hop": 3, "between_forms": ["A", "E"], "atoms_that_move_A": [["Ru", 2.83], ["Ir", 2.79], ["Ru", 2.58], ["Ru", 1.6], ["Ru", 1.29]], "Ir_at_the_top": {"height_A": 0.54, "neighbours_A": {"Ru": [2.32, 2.33, 2.34, 2.67, 2.71, 2.71, 2.73, 2.83, 2.85]}, "next_atom_beyond_those_A": 3.3, "Voronoi_volume_A3": 13.7, "Bader_charge_e": -0.45}, "top_over_its_two_ends_eV": {"r²SCAN": [3.24, 2.85]}, "top_over_the_lowest_form_eV": {"r²SCAN": 3.24}}], "lowest_route_along_[0001]": {"hops_in_a_repeat": 5, "repeat_A": {"[0001]": 4.26, "[4-510]": 0.0}, "highest_hop": 1, "migration_barrier_eV": {"r²SCAN": 1.06, "PBEsol": 1.17, "RPBE": 0.98}}, "lowest_route_along_[4-510]": {"hops_in_a_repeat": 7, "repeat_A": {"[0001]": 0.0, "[4-510]": 7.15}, "highest_hop": 3, "migration_barrier_eV": {"r²SCAN": 3.24, "PBEsol": 3.4, "RPBE": 2.97}}}], "result": {"in the perfect crystal": {"carried_in_r²SCAN_by": "Ir in place of Ru, with one Ru vacancy", "activation_energy_eV": {"r²SCAN": 5.39, "PBEsol": 5.7, "RPBE": 5.02}}, "along [0001]": {"carried_in_r²SCAN_by": "Ir as an interstitial, or on a site beside an interstitial Ru atom", "activation_energy_eV": {"r²SCAN": 2.38, "PBEsol": 2.58, "RPBE": 2.23}}, "along [4-510]": {"carried_in_r²SCAN_by": "Ir in place of Ru, with one Ru vacancy", "activation_energy_eV": {"r²SCAN": 3.44, "PBEsol": 3.7, "RPBE": 3.23}}, "segregation_energy_eV_negative_if_bound": {"r²SCAN": -0.01, "PBEsol": -0.01, "RPBE": -0.01}, "easiest_top_over_the_lowest_state_in_the_perfect_crystal_eV": {"r²SCAN": 2.37, "PBEsol": 2.57, "RPBE": 2.22}, "easiest_direction_less_the_perfect_crystal_eV": {"r²SCAN": -3.01, "PBEsol": -3.12, "RPBE": -2.79}, "agreement": "The methods agree on the sign. In r²SCAN, PBEsol and RPBE the activation energy is lower along the boundary. They span 0.33 eV, or 11% of the largest.", "with_the_segregation_energy_counted": {"about": "That difference plus the segregation energy is the change in the activation energy of the flux of Ir, while it's dilute and in equilibrium with the perfect crystal. A strongly bound one soon fills its sites, and then gains less.", "easiest_direction_less_the_perfect_crystal_eV": {"r²SCAN": -3.02, "PBEsol": -3.13, "RPBE": -2.8}, "agreement": "The methods agree on the sign. In r²SCAN, PBEsol and RPBE that flux has a lower activation energy along the boundary. They span 0.33 eV, or 11% of the largest."}, "log10_rates": {"about": "The common logarithm of (kT/h) exp(−E/kT), per second, with that activation energy as E. The prefactor is assumed, and entropies and correlation are left out, so it may be off by a few powers of ten.", "at_100_C": {"easiest direction": {"r²SCAN": -19.3, "PBEsol": -22.0, "RPBE": -17.2, "spread": 4.8}, "perfect crystal": {"r²SCAN": -59.9, "PBEsol": -64.1, "RPBE": -54.9, "spread": 9.2}}, "at_400_C": {"easiest direction": {"r²SCAN": -4.7, "PBEsol": -6.2, "RPBE": -3.5, "spread": 2.7}, "perfect crystal": {"r²SCAN": -27.2, "PBEsol": -29.5, "RPBE": -24.4, "spread": 5.1}}}}, "structures": {"of": "Ir as an interstitial, or on a site beside an interstitial Ru atom, at the boundary, relaxed in r²SCAN", "cell_A": [[4.2623, 7.1544, 0.0], [-4.2623, 7.1544, 0.0], [0.0, 0.0, 24.4834]], "boundary_at_z_A": 12.24, "symbols": "Ru Ru Ru Ru Ru Ru Ru Ru Ru Ru Ru Ru Ru Ru Ru Ru Ru Ru Ru Ru Ru Ru Ru Ru Ru Ru Ru Ru Ru Ru Ru Ru Ru Ru Ru Ru Ru Ru Ru Ru Ru Ru Ru Ru Ru Ru Ru Ru Ru Ru Ru Ru Ru Ru Ru Ru Ru Ru Ru Ru Ru Ru Ru Ru Ru Ru Ru Ru Ru Ru Ru Ru Ru Ru Ru Ru Ru Ru Ru Ru Ru Ru Ru Ru Ru Ru Ru Ru Ru Ru Ru Ru Ru Ru Ru Ru Ru Ru Ru Ru Ru Ru Ru Ru Ru Ru Ru Ru Ir", "lowest_form_A": [[1.07, 2.71, 0.56], [3.2, 4.31, 0.59], [1.07, 0.13, 0.99], [3.2, 1.68, 1.77], [1.07, 2.33, 22.51], [3.2, 6.45, 23.43], [1.07, 4.99, 23.68], [3.2, 1.66, 23.88], [1.07, 9.87, 0.56], [3.2, 11.46, 0.59], [1.07, 7.28, 0.99], [3.2, 8.84, 1.77], [1.07, 9.48, 22.51], [3.2, 13.6, 23.43], [1.07, 12.14, 23.68], [3.2, 8.81, 23.88], [1.07, 4.82, 2.05], [3.2, 6.3, 2.31], [1.07, 2.24, 3.1], [3.2, 3.79, 3.27], [1.07, 6.85, 3.8], [3.2, 1.21, 4.25], [1.07, 4.3, 4.74], [3.2, 5.84, 4.99], [1.07, 1.74, 5.68], [3.2, 3.27, 5.94], [1.07, 6.35, 6.47], [3.2, 0.72, 6.86], [1.07, 3.8, 7.39], [3.2, 5.33, 7.63], [1.08, 1.25, 8.31], [3.2, 2.76, 8.59], [1.07, 5.86, 9.07], [3.2, 0.2, 9.45], [1.08, 3.28, 10.08], [3.2, 4.79, 10.24], [1.12, 0.75, 10.96], [3.2, 2.23, 11.36], [1.03, 5.4, 11.61], [3.22, 4.4, 12.83], [3.2, 6.93, 13.9], [1.03, 5.43, 14.03], [3.2, 2.34, 14.36], [1.12, 0.83, 14.71], [3.2, 4.87, 15.43], [1.07, 3.36, 15.59], [3.2, 0.28, 16.16], [1.06, 5.93, 16.58], [3.2, 2.84, 17.08], [1.08, 1.31, 17.35], [3.2, 5.41, 18.04], [1.07, 3.88, 18.27], [3.2, 0.8, 18.81], [1.06, 6.43, 19.21], [3.2, 3.36, 19.73], [1.07, 1.83, 19.95], [3.2, 5.91, 20.68], [1.07, 4.38, 20.94], [3.2, 1.31, 21.38], [1.06, 6.95, 21.82], [3.2, 3.9, 22.42], [1.07, 11.97, 2.05], [3.2, 13.46, 2.31], [1.06, 9.4, 3.1], [3.2, 10.95, 3.27], [1.07, 14.01, 3.8], [3.2, 8.37, 4.25], [1.06, 11.46, 4.74], [3.2, 13.0, 5.0], [1.06, 8.9, 5.68], [3.2, 10.43, 5.93], [1.06, 13.51, 6.47], [3.2, 7.88, 6.81], [1.06, 10.95, 7.39], [3.2, 12.48, 7.62], [1.05, 8.4, 8.31], [3.2, 9.93, 8.61], [1.06, 13.01, 9.07], [3.2, 7.4, 9.35], [1.06, 10.43, 10.08], [3.2, 11.97, 10.22], [1.0, 7.9, 10.96], [3.19, 9.4, 11.27], [1.1, 12.56, 11.61], [3.19, 11.55, 12.81], [1.08, 9.94, 12.83], [3.2, 14.13, 13.28], [1.11, 12.58, 14.03], [3.19, 9.46, 14.39], [1.01, 7.98, 14.71], [3.2, 12.05, 15.41], [1.06, 10.51, 15.59], [3.2, 7.47, 16.32], [1.07, 13.08, 16.57], [3.2, 10.0, 17.06], [1.05, 8.47, 17.35], [3.2, 12.57, 18.03], [1.07, 11.03, 18.27], [3.2, 7.96, 18.84], [1.07, 13.59, 19.21], [3.2, 10.52, 19.73], [1.06, 8.99, 19.96], [3.2, 13.06, 20.67], [1.06, 11.54, 20.94], [3.2, 8.47, 21.38], [1.07, 14.11, 21.82], [3.2, 11.05, 22.42], [-1.07, -0.29, 11.77], [1.05, 2.79, 12.83]], "top_of_the_easiest_route_A": [[1.07, 2.71, 0.56], [3.2, 4.31, 0.59], [1.07, 0.13, 0.99], [3.2, 1.68, 1.77], [1.07, 2.33, 22.51], [3.2, 6.45, 23.43], [1.07, 4.99, 23.68], [3.2, 1.66, 23.88], [1.07, 9.87, 0.56], [3.2, 11.46, 0.59], [1.07, 7.28, 0.99], [3.2, 8.84, 1.77], [1.07, 9.48, 22.51], [3.2, 13.6, 23.43], [1.07, 12.14, 23.68], [3.2, 8.81, 23.88], [1.06, 4.82, 2.05], [3.2, 6.3, 2.31], [1.06, 2.25, 3.1], [3.2, 3.8, 3.27], [1.06, 6.86, 3.8], [3.19, 1.22, 4.25], [1.06, 4.31, 4.73], [3.19, 5.85, 5.0], [1.06, 1.76, 5.68], [3.19, 3.29, 5.94], [1.06, 6.37, 6.47], [3.19, 0.74, 6.81], [1.06, 3.81, 7.39], [3.2, 5.35, 7.64], [1.05, 1.25, 8.3], [3.19, 2.78, 8.59], [1.07, 5.88, 9.08], [3.17, 0.26, 9.4], [1.06, 3.29, 10.05], [3.19, 4.84, 10.24], [1.04, 0.78, 10.98], [3.17, 2.28, 11.3], [1.07, 5.32, 11.58], [3.14, 4.38, 12.83], [1.02, 2.81, 12.84], [3.11, 6.9, 12.18], [1.08, 5.52, 14.01], [3.19, 2.31, 14.39], [3.15, 4.87, 15.44], [1.04, 3.31, 15.58], [3.31, 0.3, 16.34], [1.08, 5.88, 16.59], [3.16, 2.82, 17.07], [1.07, 1.29, 17.35], [3.2, 5.41, 18.03], [1.06, 3.88, 18.28], [3.2, 0.79, 18.85], [1.07, 6.42, 19.21], [3.2, 3.35, 19.73], [1.06, 1.81, 19.93], [3.2, 5.9, 20.68], [1.07, 4.38, 20.95], [3.2, 1.31, 21.38], [1.07, 6.95, 21.82], [3.2, 3.89, 22.42], [1.06, 11.98, 2.05], [3.2, 13.46, 2.31], [1.06, 9.4, 3.1], [3.2, 10.95, 3.27], [1.06, 14.01, 3.8], [3.2, 8.37, 4.25], [1.06, 11.47, 4.74], [3.19, 13.0, 4.99], [1.06, 8.91, 5.68], [3.19, 10.44, 5.93], [1.06, 13.52, 6.47], [3.19, 7.89, 6.83], [1.06, 10.97, 7.39], [3.19, 12.5, 7.63], [1.07, 8.41, 8.3], [3.19, 9.93, 8.59], [1.06, 13.04, 9.08], [3.2, 7.39, 9.47], [1.06, 10.47, 10.07], [3.18, 12.0, 10.24], [1.11, 7.97, 10.9], [3.19, 9.47, 11.31], [1.02, 12.53, 11.63], [3.18, 11.59, 12.82], [1.02, 9.96, 12.83], [3.36, 14.04, 11.85], [0.99, 12.34, 14.07], [3.09, 9.56, 14.4], [1.06, 7.89, 14.61], [3.21, 12.02, 15.43], [1.02, 10.44, 15.66], [3.18, 7.43, 16.18], [1.05, 13.07, 16.55], [3.21, 9.98, 17.07], [1.1, 8.46, 17.37], [3.19, 12.56, 18.03], [1.07, 11.03, 18.26], [3.2, 7.94, 18.82], [1.07, 13.58, 19.21], [3.2, 10.51, 19.73], [1.07, 8.97, 19.95], [3.2, 13.06, 20.68], [1.07, 11.54, 20.95], [3.2, 8.46, 21.38], [1.07, 14.1, 21.82], [3.2, 11.04, 22.42], [0.25, 0.47, 14.01], [2.65, -0.14, 14.03]]}, "notes_on_the_results": {"doubts": ["For Ir as an interstitial, or on a site beside an interstitial Ru atom, at the boundary: in this narrow cell it can travel through its periodic image, by a closed row of displaced atoms or by leaving a part of itself behind, which is no lone defect's route. Such forms, and the hops whose proposed paths do so, were set aside. ", "For Ir as an interstitial, or on a site beside an interstitial Ru atom, at the boundary: its highest hop along [0001] moves 3 atoms at once, by 6.5 Å in all, in a cell only 8.3 Å wide, so its barrier may depend on that width.", "For Ir as an interstitial, or on a site beside an interstitial Ru atom, at the boundary: its highest hop along [4-510] moves 5 atoms at once, by 11.1 Å in all, in a cell only 8.3 Å wide, so its barrier may depend on that width."]}, "run_times": ["search for forms and paths on the learned potential PET-MAD, 33 runs (95 to 109 atoms): 2 to 2,292 s each on 8 vCPUs (AMD EPYC, Intel Xeon).", "search for forms and paths on the learned potential PET-MAD, 3 runs (107 to 109 atoms): 2,293 to 4,064 s each on 16 vCPUs (AMD EPYC, Intel Xeon).", "force constants on the learned potential PET-MAD, from which DFT's optimiser starts, 39 runs (107 to 109 atoms): 25 to 242 s each on 8 vCPUs (AMD EPYC, Intel Xeon).", "r²SCAN relaxations of forms, paths and saddles in the DFT code, 46 runs (107 to 109 atoms): 14 to 331 s each on one H100.", "r²SCAN single point, with a search for lower electronic states, in the DFT code, 35 runs (95 to 109 atoms): 33 to 66 s each on one H100.", "PBEsol stresses of the perfect crystal, for its lattice, in the DFT code (2 atoms): 13 s on 16 vCPUs (AMD EPYC).", "PBEsol single point, with a search for lower electronic states, in the DFT code, 17 runs (95 to 109 atoms): 238 to 776 s each on 8 vCPUs (AMD EPYC, AMD EPYC 9755, Intel Xeon).", "RPBE stresses of the perfect crystal, for its lattice, in the DFT code (2 atoms): 13 s on 16 vCPUs (AMD EPYC).", "RPBE single point, with a search for lower electronic states, in the DFT code, 17 runs (95 to 109 atoms): 251 to 894 s each on 8 vCPUs (AMD EPYC, AMD EPYC 9755, Intel Xeon).", "r²SCAN relaxations of forms, paths and saddles in the DFT code, 14 runs (95 to 96 atoms): 239 to 916 s each on 8 vCPUs (AMD EPYC 9755)."]}